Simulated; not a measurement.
{"material": "amorphous B₅₆N₄₄ at 3.434 g/cm³", "family": "covalent amorphous films", "design": {"base": "B", "second": "N", "second_percent": 44, "third": null, "third_percent": 0, "fourth": null, "fourth_percent": 0, "packing": 99}, "nominal_atomic_percent": {"B": 56.0, "N": 44.0}, "method": "One cell of this glass, which learned potentials quenched from the melt and DFT then relaxed. One cell's values scatter about the glass's. Springs hindered gas molecules from forming while it was hot, and where there is Si they also hinder any O from bonding to C or H. The density is an input. So fast a quench leaves far more dangling bonds than a real film has, and the composition may really crystallise or unmix. VASP then calculated the cells in r²SCAN+rVV10 at one k-point, without spin. A cell counts as relaxed if no force is over 0.15 eV/Å. A learned potential proposes how the ions follow a strain or a field, and directions in which it slides are pinned. That can leave one cell's modulus a fifth too high. The moduli are Voigt's averages, an upper bound. Neighbours are counted within 0.4 Å of the sum of their covalent radii but not across four-membered rings, and their means are over the atoms other than hydrogen. The mean bond length averages each kind of bond's median, and leaves out bonds to hydrogen. The formation energy is from the elements' crystals and molecules, whose runs had their own cutoff and k-meshes, with no correction. The electrons' responses are plain r²SCAN's. The spectrum is of independent electrons on a finer mesh, with the empty bands raised by HSE06's shift. The index is at 633 nm, from ε∞ in a finite field, with that spectrum's dispersion. A defect's absorption can pull a cell's index below √ε∞.", "check_against_measurements": {"summary": "Against measurements on deposited films, at their measured densities, this method's mean error, and its root-mean-square error in a change, were: Young's modulus 15% high and 31% (9 cases, and 4 with no value); index 31% high and 76% (10 cases, and 7 with no value); dielectric constant κ 4% low and 23% (13 cases, and 1 with no value). Over amorphous materials of all sorts, they were 1% high and 2% for 50 bond lengths, and 1% high and 13% for 53 coordination numbers. The index did no better than predicting no change. No formation energy or thermal conductivity was compared.", "properties": {"Young's modulus": {"bar": "missed, with an error in a change of 31%, against a bar of 22% and 143% for predicting no change", "least_change_taken_as_resolved": "37%"}, "dielectric constant κ": {"bar": "missed, with an error in a change of 23%, against a bar of 15% and 40% for predicting no change", "least_change_taken_as_resolved": "27%"}, "mean bond length": {"bar": "missed, with an error in a change of 2.7% among films, against a bar of 2% and 22% for predicting no change", "least_change_taken_as_resolved": "4%"}, "mean coordination number": {"bar": "missed, with an error in a change of 13% (15% among films), against a bar of 10% and 69% for predicting no change", "least_change_taken_as_resolved": "17%"}}, "failed": {"refractive index": "an error in a change of 76%, against a bar of 3.5% and 18% for predicting no change"}}, "atoms_in_the_cell": {"B": 56, "N": 44}, "density_g_per_cm3": 3.434, "youngs_modulus_gpa": 722.967, "mean_coordination": 4.02, "mean_bond_length_angstrom": 1.557, "formation_energy_ev_per_atom": -0.678, "pressure_gpa": 36.105, "bulk_modulus_gpa": 422.416, "shear_modulus_gpa": 297.579, "failures": [], "structure_from_the_learned_potential": {"cubic_cell_side_angstrom": 8.391, "positions_angstrom": {"B": [[3.948, 1.283, 3.909], [1.857, 7.37, 4.308], [1.176, 0.421, 4.362], [5.009, 3.684, 0.156], [6.615, 2.569, 1.588], [7.001, 3.266, 7.767], [4.402, 2.701, 7.387], [2.977, 6.123, 0.174], [5.613, 7.397, 0.106], [1.657, 8.121, 2.028], [3.98, 7.049, 5.068], [6.274, 1.446, 6.269], [1.602, 0.626, 7.976], [5.026, 5.231, 7.808], [3.115, 4.567, 6.469], [7.062, 3.843, 5.49], [6.198, 8.157, 4.396], [3.517, 3.934, 1.124], [3.917, 6.964, 6.69], [7.47, 0.967, 0.041], [5.08, 3.573, 3.082], [6.182, 5.836, 3.425], [0.719, 3.899, 2.369], [2.481, 7.613, 5.956], [4.309, 2.744, 5.181], [5.871, 0.203, 1.87], [7.676, 4.195, 3.174], [2.614, 3.318, 3.49], [6.482, 2.035, 3.863], [8.117, 0.65, 2.441], [8.038, 7.413, 0.498], [0.722, 3.895, 6.845], [2.346, 3.33, 0.023], [4.454, 1.911, 0.427], [1.255, 5.055, 4.653], [8.014, 8.055, 6.367], [0.166, 6.303, 2.625], [5.629, 4.583, 5.84], [5.662, 6.931, 5.866], [3.613, 7.598, 0.571], [0.802, 5.331, 0.436], [2.308, 2.149, 6.111], [1.413, 6.395, 6.703], [3.949, 1.792, 2.129], [6.797, 5.268, 1.03], [2.402, 5.675, 2.511], [4.024, 0.896, 7.231], [0.641, 2.702, 1.014], [4.632, 6.002, 1.84], [3.817, 8.061, 3.011], [8.383, 1.887, 5.552], [7.447, 5.648, 7.129], [1.295, 2.534, 2.767], [2.89, 1.371, 0.979], [3.88, 5.371, 4.36], [7.917, 6.152, 4.9]], "N": [[2.524, 7.304, 2.961], [4.27, 4.309, 5.449], [4.483, 7.94, 7.729], [4.952, 5.181, 3.223], [2.563, 0.714, 6.735], [1.761, 1.978, 0.365], [4.619, 7.612, 1.903], [5.534, 5.985, 0.634], [6.611, 3.198, 2.915], [4.831, 1.833, 6.289], [3.769, 3.223, 2.436], [0.694, 6.432, 4.072], [2.419, 0.019, 0.789], [6.511, 3.747, 0.656], [2.959, 2.255, 4.68], [8.024, 4.597, 4.587], [8.274, 6.57, 6.286], [7.064, 2.329, 5.199], [7.203, 5.578, 2.475], [0.154, 0.063, 7.819], [1.629, 6.271, 8.153], [0.948, 3.928, 8.352], [5.057, 2.321, 4.025], [1.075, 5.291, 1.945], [5.392, 1.576, 1.487], [7.81, 5.911, 0.176], [3.363, 5.403, 1.452], [4.545, 8.264, 4.299], [0.244, 0.521, 5.333], [6.469, 8.343, 5.956], [3.719, 5.636, 7.346], [1.668, 4.973, 6.098], [1.072, 1.117, 3.028], [5.994, 5.747, 6.725], [3.037, 3.181, 7.077], [6.758, 0.565, 3.222], [7.649, 4.171, 6.837], [0.948, 2.634, 6.158], [6.496, 6.67, 4.519], [2.532, 4.835, 3.801], [6.889, 1.89, 7.517], [6.675, 8.155, 0.618], [0.239, 7.645, 1.883], [7.85, 1.719, 1.284]]}}, "structure_relaxed_by_dft": {"cubic_cell_side_angstrom": 8.391, "positions_angstrom": {"B": [[3.95, 1.275, 3.934], [1.834, 7.451, 4.285], [1.099, 0.458, 4.345], [5.032, 3.651, 0.16], [6.637, 2.57, 1.596], [7.031, 3.256, 7.781], [4.388, 2.715, 7.374], [3.017, 6.132, 0.17], [5.618, 7.388, 0.099], [1.716, 7.789, 1.824], [3.921, 7.056, 5.041], [6.268, 1.451, 6.273], [1.616, 0.604, 7.942], [5.023, 5.193, 7.826], [3.115, 4.572, 6.47], [7.075, 3.836, 5.474], [6.196, 8.147, 4.391], [3.552, 3.928, 1.117], [3.928, 6.95, 6.669], [7.473, 0.967, 0.041], [5.065, 3.562, 3.088], [6.173, 5.824, 3.433], [0.728, 3.969, 2.315], [2.504, 7.576, 5.929], [4.293, 2.755, 5.169], [5.885, 0.205, 1.874], [7.701, 4.203, 3.165], [2.612, 3.347, 3.503], [6.484, 2.028, 3.866], [8.138, 0.704, 2.46], [8.043, 7.424, 0.512], [0.727, 3.893, 6.831], [2.354, 3.348, 0.044], [4.481, 1.927, 0.444], [1.251, 5.096, 4.661], [8.018, 8.04, 6.386], [0.157, 6.319, 2.652], [5.637, 4.61, 5.798], [5.641, 6.939, 5.893], [3.657, 7.579, 0.523], [0.805, 5.353, 0.425], [2.29, 2.137, 6.107], [1.434, 6.425, 6.694], [3.976, 1.755, 2.173], [6.805, 5.276, 1.031], [2.414, 5.645, 2.507], [4.015, 0.905, 7.224], [0.658, 2.698, 0.993], [4.64, 5.987, 1.827], [3.822, 8.018, 2.974], [8.366, 1.871, 5.589], [7.452, 5.64, 7.134], [1.212, 2.588, 2.829], [2.868, 1.318, 1.025], [3.873, 5.395, 4.357], [7.919, 6.163, 4.911]], "N": [[2.533, 7.27, 2.915], [4.271, 4.313, 5.427], [4.51, 7.949, 7.7], [4.951, 5.162, 3.21], [2.575, 0.724, 6.73], [1.802, 1.977, 0.403], [4.652, 7.608, 1.894], [5.535, 5.971, 0.628], [6.625, 3.196, 2.915], [4.814, 1.85, 6.289], [3.736, 3.202, 2.439], [0.689, 6.451, 4.079], [2.444, 8.368, 0.747], [6.525, 3.743, 0.657], [2.941, 2.266, 4.667], [8.029, 4.596, 4.581], [8.27, 6.561, 6.299], [7.06, 2.319, 5.204], [7.203, 5.587, 2.483], [0.17, 0.063, 7.842], [1.635, 6.292, 8.174], [0.942, 3.921, 8.368], [5.056, 2.312, 4.031], [1.069, 5.336, 1.937], [5.392, 1.578, 1.507], [7.812, 5.922, 0.184], [3.368, 5.38, 1.452], [4.519, 8.263, 4.256], [0.256, 0.511, 5.406], [6.444, 8.34, 5.953], [3.736, 5.623, 7.34], [1.673, 4.982, 6.103], [0.834, 1.355, 3.233], [5.992, 5.732, 6.73], [3.029, 3.191, 7.081], [6.75, 0.554, 3.21], [7.649, 4.162, 6.836], [0.943, 2.632, 6.161], [6.471, 6.661, 4.525], [2.525, 4.839, 3.802], [6.886, 1.885, 7.521], [6.678, 8.149, 0.63], [0.271, 7.673, 1.896], [7.872, 1.726, 1.282]]}}, "run_times": ["melt and quenches on learned NEPs in LAMMPS, and an anneal on PET-MAD-S 1.6, 6 runs (100 atoms): 6,273 to 6,446 s each on 4 vCPUs (AMD EPYC).", "r²SCAN+rVV10 relaxation in VASP, 4 runs (100 atoms): 381 to 1,038 s each on 16 vCPUs (AMD EPYC).", "r²SCAN response to a field in VASP, 3 runs (100 atoms): 416 to 973 s each on 16 vCPUs (AMD EPYC).", "r²SCAN+rVV10 force constants in VASP, 2 runs (100 atoms): 483 to 561 s each on 16 vCPUs (AMD EPYC).", "r²SCAN+rVV10 elastic constants in VASP, 4 runs (100 atoms): 419 to 735 s each on 16 vCPUs (AMD EPYC, Intel Xeon).", "HSE06 levels in VASP, 3 runs (100 atoms): 52 to 63 s each on 16 vCPUs (AMD EPYC, Intel Xeon).", "r²SCAN optical spectrum in VASP, 3 runs (100 atoms): 153 to 284 s each on 16 vCPUs (AMD EPYC, Intel Xeon).", "r²SCAN+rVV10 force constants in VASP, with no result: 760 s on 16 vCPUs (AMD EPYC)."]}